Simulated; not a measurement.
{"material": "amorphous SiO₂/largely crystalline HfO₂ with an oxide layer of 50% Lu and 50% Sr", "family": "dipole layers between amorphous silica and largely crystalline hafnia", "design": {"dopant": "Sr", "codopant": "Lu", "share": 50}, "added_cations_1e14_per_cm2": {"Lu": 3.63, "Sr": 3.63}, "method": "Learned potentials made this structure. NEP89 quenched the two films, and PET-MAD relaxed them, and then, with every mass set to 25 u, melted the middle of the stack at 5000 K, held it at 3200 K for 4.5 ps, cooled it to 1400 K in 9 ps and then to 100 K, and relaxed it. r²SCAN at 500 eV (PAW, Γ point, dipole correction) then relaxed it for up to 12 steps, towards 0.12 eV/Å. Atoms tagged 0 stayed where the potentials put them, and those tagged 2 moved as one body. The undoped stacks' and crystalline oxides' values were calculated beforehand in the DFT code, with the same PAW files. A threshold shift is the vacuum step of a blank, which is the same stack with a layer of HfO₂, less this stack's.", "check_against_measurements": "This method missed its check: for six elements, differences between mean shifts were 0.32 V off, where 0.25 was allowed and predicting no change gives 0.44. That supports a large change's direction, and not its size. The other quantities are unchecked. No measured shift was compared for Lu. Measured with Sr alone, in other stacks: the most negative of five caps of unknown dose (Kirsch et al., Applied Physics Letters, 2008), whose shifts were 0.25 to 0.6 V in size (Sivasubramani et al., VLSI Symposium 2007).", "limits": "There is no silicon channel, gate metal or fixed charge, and the layer was put at the interface by hand. The potentials have no explicit long-range electrostatics. PET-MAD's energies favour large dipoles more than r²SCAN's do, so it probably exaggerates differences between layers. The slab's free faces can set its gap. The melt's height is fixed by an assumed volume for each oxide, which the added thickness mostly repeats.", "note": "This is one small glass. Its step scatters from glass to glass by 0.6 to 1.2 V, depending on the layer, so only the mean of many is a prediction. A state's shares are as the DFT code divides it among the atoms, and another division would give other shares.", "zero_of_the_shifts": "The blank only adds HfO₂ to HfO₂, which should shift nothing, yet its vacuum step lies 0.26 ± 0.05 V from that of the stack with no layer, for an unknown cause. So the zero of these shifts is unsure by about that much, and those from the blank were mostly more negative than the measured ones.", "threshold_shift_of_all_cells_V": {"mean": -0.801, "standard_error": 0.08, "cells": 128, "mean_from_the_stack_with_no_layer": -0.537}, "r2SCAN": {"vacuum_step_hafnia_less_silica_eV": -2.506, "slab_gap_eV": 3.467, "highest_filled_state_shares": {"Si": 0.03, "O": 0.87, "Hf": 0.0, "Sr": 0.0, "Lu": 0.09}, "lowest_empty_state_shares": {"Si": 0.0, "O": 0.41, "Hf": 0.59, "Sr": 0.0, "Lu": 0.0}, "threshold_shift_V": 0.424, "largest_force_left_eV_per_angstrom": 0.11, "dopants": {"Lu": {"effective_coordination_number": 5.32, "oxygen_bond_angstrom": 2.218, "share_of_its_oxygens_on_Si": 0.68, "share_of_its_oxygens_on_Hf": 0.41}, "Sr": {"effective_coordination_number": 4.72, "oxygen_bond_angstrom": 2.564, "share_of_its_oxygens_on_Si": 0.63, "share_of_its_oxygens_on_Hf": 0.47}}, "Si_O_Si_bridges": 40, "oxygens_on_one_Si": 16, "O_O_bonds": 0}, "structure_from_the_learned_potentials": {"cell_angstrom": [10.5, 10.5, 29.0], "elements": "Si Si Si O O Si O Si O O O O O Si O Si O Si O O O Si O O Si O O O O O Si Si Si O Si Si O Si O O O O Si O Si O O O O O Si Si O O O Si Si O O O Si O O Si O O O O O O O O Hf O O O Hf O O O O O O O O O O O Hf Hf O O O O Hf O Hf Hf Hf Hf Hf O O O O Hf O Hf O Hf Hf O O O O Hf O O Hf O Hf Hf Hf O O Hf Hf O Hf Hf O O O O Hf O O O O O O O O O O Sr O Lu O O Sr Sr Lu O O Lu Lu O O O Sr O", "tags": "100000100111101010100010000011111100110000011010001111111110111101101000122212212212222111111221112121211212122211211122211221112212212111221221111111111111111111", "positions_angstrom": [[9.716, 9.778, 15.088], [4.351, 6.326, 8.836], [2.448, 8.462, 7.988], [2.838, 4.144, 6.148], [7.627, 9.33, 5.29], [5.653, 1.527, 7.737], [4.986, 0.918, 9.063], [7.677, 0.293, 5.984], [6.146, 0.677, 6.418], [3.779, 1.916, 16.124], [8.036, 9.702, 11.685], [4.186, 6.013, 10.516], [6.58, 8.587, 13.348], [7.079, 5.138, 6.09], [3.395, 0.17, 13.936], [1.261, 4.443, 6.397], [1.609, 3.791, 10.388], [0.442, 7.311, 6.338], [10.397, 0.436, 11.475], [1.574, 8.473, 6.604], [0.241, 3.421, 5.596], [9.214, 2.897, 5.913], [1.781, 1.901, 12.301], [8.537, 1.519, 5.254], [8.112, 7.9, 5.92], [5.745, 7.101, 8.678], [7.882, 7.853, 7.541], [10.353, 6.924, 7.789], [0.394, 6.152, 10.173], [1.362, 4.298, 13.005], [0.033, 7.515, 9.3], [9.216, 10.157, 10.625], [8.08, 8.367, 12.796], [8.575, 6.92, 12.355], [7.291, 6.694, 8.53], [4.309, 4.074, 6.826], [6.2, 2.037, 12.701], [2.171, 9.572, 13.9], [3.362, 9.729, 8.336], [4.557, 2.524, 7.138], [8.149, 4.062, 5.528], [8.451, 0.153, 7.402], [8.473, 1.536, 8.27], [9.707, 8.788, 9.945], [3.847, 10.484, 9.706], [7.405, 5.312, 7.682], [1.469, 8.312, 9.266], [3.285, 7.091, 7.902], [7.002, 2.208, 8.34], [9.685, 7.836, 5.486], [4.138, 0.522, 15.363], [2.164, 3.494, 11.868], [8.228, 6.694, 9.78], [6.218, 4.365, 10.403], [6.893, 3.259, 14.958], [6.693, 3.44, 13.311], [1.527, 0.504, 11.486], [8.779, 0.917, 9.735], [9.536, 3.955, 10.002], [4.376, 4.826, 8.261], [4.953, 4.716, 11.296], [9.298, 8.854, 13.814], [3.762, 3.669, 11.724], [0.441, 4.546, 9.556], [0.984, 4.418, 8.017], [2.383, 0.625, 10.151], [1.796, 9.614, 12.329], [9.368, 2.627, 7.51], [2.596, 8.116, 14.426], [7.318, 6.586, 5.356], [1.026, 5.926, 5.76], [5.529, 4.662, 5.9], [1.978, 9.683, 19.836], [3.905, 6.419, 21.924], [6.393, 1.173, 23.683], [3.906, 9.919, 21.926], [9.364, 3.394, 18.483], [6.435, 6.42, 21.726], [1.188, 6.415, 21.747], [7.867, 9.45, 19.085], [6.392, 4.671, 23.68], [3.593, 1.165, 23.744], [3.578, 6.983, 17.186], [8.832, 8.167, 23.746], [1.147, 4.666, 23.703], [6.392, 8.176, 23.676], [9.162, 2.912, 21.932], [8.21, 3.78, 12.815], [6.001, 9.836, 19.503], [4.037, 6.546, 19.035], [2.494, 7.704, 19.698], [0.027, 4.527, 20.049], [5.131, 4.883, 20.15], [6.434, 9.926, 21.722], [2.444, 6.416, 23.327], [8.947, 4.565, 16.995], [0.665, 6.521, 19.534], [6.634, 4.794, 16.41], [10.28, 1.164, 22.227], [1.935, 3.221, 19.674], [7.685, 9.917, 23.311], [2.455, 1.223, 19.612], [1.189, 9.917, 21.746], [4.88, 5.052, 15.713], [2.493, 5.174, 19.27], [2.444, 2.915, 23.326], [8.958, 0.704, 15.048], [10.277, 4.664, 22.229], [5.484, 7.872, 19.991], [7.685, 6.417, 23.314], [2.444, 9.916, 23.327], [9.162, 9.915, 21.93], [1.076, 9.793, 18.07], [5.841, 0.438, 17.748], [6.437, 2.915, 21.724], [5.885, 3.151, 19.484], [3.917, 3.039, 18.622], [7.491, 6.49, 15.749], [7.685, 2.914, 23.313], [3.592, 8.166, 23.743], [5.024, 4.669, 22.207], [9.357, 6.66, 16.58], [7.25, 6.166, 19.695], [1.189, 2.911, 21.744], [3.908, 2.918, 21.928], [9.612, 10.278, 18.672], [3.884, 1.014, 18.076], [3.908, 9.726, 19.064], [5.022, 8.17, 22.205], [5.025, 1.169, 22.207], [0.882, 10.018, 14.852], [1.148, 8.168, 23.704], [8.831, 4.664, 23.744], [0.771, 6.782, 17.608], [10.278, 8.167, 22.229], [0.056, 8.413, 20.119], [5.35, 1.25, 20.092], [7.753, 4.2, 19.685], [1.149, 1.168, 23.704], [8.835, 1.163, 23.745], [8.866, 1.498, 17.82], [9.162, 6.416, 21.934], [3.591, 4.668, 23.742], [6.6, 3.079, 17.626], [9.528, 8.942, 16.484], [2.792, 4.317, 16.492], [3.508, 9.985, 16.452], [5.781, 0.017, 12.603], [10.251, 0.967, 20.09], [8.968, 6.617, 18.858], [10.025, 2.462, 13.426], [0.553, 6.648, 12.929], [1.982, 8.299, 16.647], [6.096, 5.987, 18.125], [0.082, 6.396, 15.165], [7.162, 1.414, 16.247], [8.089, 5.043, 11.048], [0.862, 3.109, 18.048], [5.734, 4.782, 12.84], [4.511, 9.903, 11.044], [5.149, 7.251, 14.848], [5.688, 0.351, 14.932]]}, "structure_after_r2SCAN": {"cell_angstrom": [10.5, 10.5, 29.0], "elements": "Si Si Si O O Si O Si O O O O O Si O Si O Si O O O Si O O Si O O O O O Si Si Si O Si Si O Si O O O O Si O Si O O O O O Si Si O O O Si Si O O O Si O O Si O O O O O O O O Hf O O O Hf O O O O O O O O O O O Hf Hf O O O O Hf O Hf Hf Hf Hf Hf O O O O Hf O Hf O Hf Hf O O O O Hf O O Hf O Hf Hf Hf O O Hf Hf O Hf Hf O O O O Hf O O O O O O O O O O Sr O Lu O O Sr Sr Lu O O Lu Lu O O O Sr O", "tags": "100000100111101010100010000011111100110000011010001111111110111101101000122212212212222111111221112121211212122211211122211221112212212111221221111111111111111111", "positions_angstrom": [[9.898, 9.845, 15.056], [4.351, 6.326, 8.836], [2.448, 8.462, 7.988], [2.838, 4.144, 6.148], [7.627, 9.33, 5.29], [5.653, 1.527, 7.737], [5.023, 0.898, 9.066], [7.677, 0.293, 5.984], [6.146, 0.677, 6.418], [4.065, 1.982, 16.032], [8.118, 9.724, 11.692], [4.205, 6.003, 10.506], [6.698, 8.565, 13.339], [7.079, 5.138, 6.09], [3.524, 0.309, 13.862], [1.261, 4.443, 6.397], [1.679, 3.855, 10.402], [0.442, 7.311, 6.338], [10.468, 0.46, 11.443], [1.574, 8.473, 6.604], [0.241, 3.421, 5.596], [9.214, 2.897, 5.913], [1.842, 1.948, 12.275], [8.537, 1.519, 5.254], [8.112, 7.9, 5.92], [5.745, 7.101, 8.678], [7.882, 7.853, 7.541], [10.353, 6.924, 7.789], [0.4, 6.158, 10.177], [1.518, 4.355, 13.03], [0.02, 7.515, 9.295], [9.275, 10.186, 10.606], [8.206, 8.385, 12.806], [8.76, 6.962, 12.358], [7.291, 6.694, 8.53], [4.309, 4.074, 6.826], [6.382, 2.012, 12.632], [2.37, 9.64, 13.835], [3.362, 9.729, 8.336], [4.557, 2.524, 7.138], [8.149, 4.062, 5.528], [8.451, 0.153, 7.402], [8.473, 1.536, 8.27], [9.733, 8.82, 9.921], [3.884, 10.468, 9.695], [7.405, 5.312, 7.682], [1.474, 8.297, 9.267], [3.285, 7.091, 7.902], [7.002, 2.208, 8.34], [9.685, 7.836, 5.486], [4.34, 0.58, 15.256], [2.268, 3.534, 11.86], [8.277, 6.741, 9.752], [6.304, 4.455, 10.33], [7.025, 3.294, 14.877], [6.814, 3.44, 13.225], [1.596, 0.549, 11.46], [8.796, 0.939, 9.738], [9.601, 3.93, 10.024], [4.376, 4.826, 8.261], [5.036, 4.723, 11.249], [9.394, 8.939, 13.813], [3.866, 3.647, 11.681], [0.486, 4.557, 9.561], [0.984, 4.418, 8.017], [2.454, 0.67, 10.134], [1.888, 9.667, 12.299], [9.368, 2.627, 7.51], [2.922, 8.228, 14.333], [7.318, 6.586, 5.356], [1.026, 5.926, 5.76], [5.529, 4.662, 5.9], [2.239, 9.718, 19.725], [4.248, 6.464, 21.847], [6.735, 1.218, 23.606], [4.248, 9.964, 21.849], [9.668, 3.52, 18.343], [6.777, 6.465, 21.649], [1.53, 6.46, 21.67], [8.162, 9.558, 19.026], [6.734, 4.716, 23.604], [3.936, 1.211, 23.667], [3.77, 7.054, 17.146], [9.175, 8.212, 23.67], [1.49, 4.711, 23.626], [6.735, 8.221, 23.599], [9.504, 2.958, 21.855], [8.33, 3.83, 12.778], [6.291, 9.903, 19.435], [4.307, 6.609, 18.965], [2.802, 7.754, 19.682], [0.322, 4.568, 19.966], [5.48, 4.95, 20.056], [6.777, 9.971, 21.645], [2.787, 6.462, 23.25], [9.302, 4.666, 16.818], [0.987, 6.554, 19.502], [6.899, 4.914, 16.248], [10.622, 1.209, 22.15], [2.234, 3.254, 19.568], [8.028, 9.963, 23.234], [2.734, 1.259, 19.485], [1.532, 9.963, 21.669], [5.177, 5.294, 15.586], [2.814, 5.214, 19.247], [2.786, 2.96, 23.249], [9.18, 0.796, 15.005], [10.619, 4.709, 22.152], [5.805, 7.916, 19.916], [8.028, 6.462, 23.236], [2.786, 9.962, 23.25], [9.504, 9.96, 21.853], [1.319, 9.794, 17.968], [6.121, 0.497, 17.671], [6.779, 2.961, 21.647], [6.173, 3.204, 19.359], [4.211, 3.08, 18.54], [7.817, 6.633, 15.711], [8.027, 2.959, 23.236], [3.935, 8.212, 23.666], [5.366, 4.714, 22.13], [9.628, 6.79, 16.587], [7.485, 6.235, 19.589], [1.532, 2.956, 21.668], [4.25, 2.963, 21.851], [9.875, 10.399, 18.534], [4.144, 1.029, 17.968], [4.206, 9.77, 18.986], [5.365, 8.216, 22.128], [5.367, 1.214, 22.13], [1.07, 10.004, 14.828], [1.491, 8.213, 23.627], [9.174, 4.709, 23.668], [1.056, 6.722, 17.591], [10.62, 8.212, 22.152], [0.364, 8.431, 20.063], [5.677, 1.308, 20.024], [8.048, 4.275, 19.541], [1.491, 1.213, 23.627], [9.177, 1.208, 23.668], [9.116, 1.634, 17.746], [9.505, 6.461, 21.858], [3.934, 4.713, 23.665], [6.843, 3.207, 17.491], [9.665, 9.099, 16.502], [3.146, 4.389, 16.356], [3.74, 10.035, 16.362], [5.946, -0.018, 12.488], [10.591, 0.992, 20.002], [9.209, 6.699, 18.75], [10.103, 2.471, 13.325], [0.759, 6.729, 12.865], [2.07, 8.245, 16.45], [6.349, 6.099, 17.995], [0.503, 7.002, 15.212], [7.362, 1.493, 16.151], [8.181, 5.1, 11.035], [1.169, 3.195, 17.936], [5.841, 4.729, 12.767], [4.558, 9.853, 11.016], [5.425, 7.714, 15.265], [5.885, 0.327, 14.849]]}, "run_times": ["melt and quench of 2 cells with the learned potential PET-MAD, 64 runs (162 atoms): 1,963 to 6,374 s each on 4 vCPUs (AMD EPYC, Intel Xeon).", "r²SCAN relaxation, 128 runs (162 atoms): 132 to 959 s each on 16 vCPUs (AMD EPYC, Intel Xeon).", "HSE06 single point, 4 runs (162 atoms): 443 to 1,154 s each on 16 vCPUs (AMD EPYC, Intel Xeon)."]}